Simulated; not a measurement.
{"formula": "Ca4Mg3Zn", "space_group": "P4/mmm", "property": "relaxed structure and formation energy", "method": {"name": "r²SCAN", "program": "dft", "known_error": "On alloys and other crystals with few anions or none in our tests, it missed measured formation enthalpies by 0.05 eV per atom and volumes by 1.5% on average. Its competing phases and elements may have used any of our builds. Put on one zero, their energies agreed within 0.13 meV per atom in nine of ten, but about one magnetic run in fifty ended in another state."}, "notes": ["A learned potential took the relaxation's first steps, and DFT finished it. No distortion of lower symmetry was looked for, except any that an order of spins or orbitals brings, so the crystal may be unstable against one.", "The hull is built from a list of measured and predicted phases of these elements, in the same method. Most of those were relaxed by a learned potential and then loosely by DFT, which in a few left the potential's cell as it was.", "The states at the Fermi level are averaged over about 0.1 eV.", "A label such as Ca1 counts that element's sites, in the structure's order.", "The formation energy is relative to fcc Ca, hcp Mg and hcp Zn.", "Our list of phases has no other structure of this formula, so none was compared."], "values": {"formation_energy_eV_per_atom": -0.113, "energy_above_hull_meV_per_atom": 26, "cohesive_energy_eV_per_atom": 1.98, "band_gap_eV": 0.0, "states_at_fermi_level_per_eV_per_atom": 0.73, "unenhanced_sommerfeld_coefficient_mJ_per_K2_per_mol_of_atoms": 1.71, "density_g_per_cm3": 2.1, "volume_Å3_per_atom": 29.47, "magnetic_order": "none", "dimensions_of_bonding": 3, "is_polar": false, "nearest_neighbours_Å": {"Ca–Zn": 3.21, "Ca–Mg": 3.42}, "neighbours": {"Ca1": "8 Mg at 3.42 Å and 4 Ca at 3.82 Å", "Ca2": "4 Zn at 3.21 Å, 4 Mg at 3.44 Å and 5 Ca (1 at 3.49 and 4 at 3.82 Å)", "Mg1": "8 Ca at 3.42 Å", "Mg2": "8 Ca (4 at 3.42 and 4 at 3.44 Å)", "Zn": "8 Ca at 3.21 Å [cube]"}, "shortest_distances_of_other_pairs_Å": {"Mg–Mg": 3.82, "Zn–Zn": 3.82, "Mg–Zn": 3.88}, "lowest_mixture_of_other_formulas": [{"formula": "CaMg2", "space_group": "P6_3/mmc", "share_of_atoms": 0.5, "formation_energy_eV_per_atom": -0.131, "structure_is_from": "the Materials Project"}, {"formula": "Ca2Zn", "space_group": "I4/mmm", "share_of_atoms": 0.25, "formation_energy_eV_per_atom": -0.171, "structure_is_by_analogy": true}, {"formula": "Ca4MgZn", "space_group": "F-43m", "share_of_atoms": 0.25, "formation_energy_eV_per_atom": -0.121, "structure_is_by_analogy": true}], "energy_above_that_mixture_meV_per_atom": 26}, "structure": {"cell": {"a": 3.817, "c": 16.18}, "sites": [["Ca", "2g", 0, 0, 0.1303], ["Ca", "2g", 0, 0, 0.3923], ["Mg", "1c", 0.5, 0.5, 0], ["Mg", "2h", 0.5, 0.5, 0.2601], ["Zn", "1d", 0.5, 0.5, 0.5]], "relaxed_in": "r²SCAN", "before_relaxation": {"source": "a calculated one from the Alexandria database", "space_group": "P4/mmm", "cell": {"a": 3.742, "c": 16.839}, "sites": [["Ca", "2g", 0, 0, 0.1301], ["Ca", "2g", 0, 0, 0.3929], ["Mg", "1c", 0.5, 0.5, 0], ["Mg", "2h", 0.5, 0.5, 0.2596], ["Zn", "1d", 0.5, 0.5, 0.5]]}}, "notes_on_the_results": {"notes": ["The relaxed crystal is itself among the listed phases, one from Alexandria.", "No lower state came from starting with parallel or opposed spins."]}, "run_times": {"relaxation_and_ground_state": ["The learned potential PET-MAD, first guess at the structure, which DFT may not use (8 atoms): 10 s on 4 vCPUs (AMD EPYC).", "r²SCAN single point, 9 runs (8 atoms): from 8 s (243 k-points, light settings) to 18 s (243 k-points, spin-polarised, light settings) on 4 vCPUs (AMD EPYC), summing to 2.0 min.", "r²SCAN single point, 4 runs (16 atoms, spin-polarised, light settings): from 9 s (100 k-points) to 14 s (98 k-points) on 16 vCPUs (AMD EPYC), summing to 44 s.", "r²SCAN relaxation (8 atoms, 196 k-points, 4 steps): 20 s on 4 vCPUs (AMD EPYC).", "r²SCAN single point with band energies (8 atoms, 200 k-points, bands at 111 k-points): 11 s on 16 vCPUs (AMD EPYC).", "Together these used 25 vCPU-minutes."]}}